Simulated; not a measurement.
{"formula": "LiTl2Cl3", "space_group": "Pnma", "property": "Bader charges", "method": {"name": "r²SCAN+rVV10, with Bader's analysis of the density", "program": "our DFT code", "known_error": "In our tests on over 100 crystals, our DFT code's and VASP's mean charges of an element differed by 0.01 e in the median, and by about 0.3 e at most, in perchlorates, where our DFT code's match a calculation with all the electrons."}, "notes": ["Sites are numbered by element in the order of the structure's list, and are given only where an element's atoms differ by 0.05 e or more.", "A Bader charge is not an oxidation state: in a salt it's usually smaller, and in an alloy it also counts how the atoms share the space.", "Our own script averages the atoms' charges, and gives any maximum of the density on a bond between two like atoms of a non-metal or metalloid to those atoms.", "The values leave out spin–orbit coupling.", "The remaining notes are on the crystal's structure and ground state.", "Without spin–orbit coupling, the gap in r²SCAN+rVV10 of a halide of Tl or Pb is typically about 10% too narrow.", "With spin–orbit coupling a gap in r²SCAN+rVV10 is usually too narrow, so it needn't be nearer the real one than the gap without."], "structure": {"cell": {"a": 8.769, "b": 4.249, "c": 17.257}, "sites": [["Li", "4c", 0.1369, 0.25, 0.132], ["Tl", "4c", 0.0581, 0.25, 0.7074], ["Tl", "4c", 0.244, 0.25, 0.4538], ["Cl", "4c", 0.2024, 0.25, 0.2645], ["Cl", "4c", 0.3736, 0.25, 0.0675], ["Cl", "4c", 0.4786, 0.25, 0.6032]], "relaxed_in": "r²SCAN+rVV10", "starting_structure": "a calculated one from the Alexandria database"}, "values": {"mean_charges_e": {"Li": 0.9, "Tl": 0.74, "Cl": -0.79}, "charges_of_unlike_sites_e": {"Cl1": -0.77, "Cl2": -0.77, "Cl3": -0.83}, "mean_basin_volumes_Å3": {"Li": 3.6, "Tl": 30.7, "Cl": 31.9}}, "ground_state": {"method": "r²SCAN+rVV10", "program": "our DFT code", "energy_above_hull_meV_per_atom": 24, "magnetic_order": "none"}, "run_times": {"this_property": ["Our DFT code, r²SCAN+rVV10 single point with Bader charges (24 atoms, 72 k-points): 23 s on 16 vCPUs (Intel Xeon)."]}}